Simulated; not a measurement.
{"guest": "Ag", "face": "NiSi(010)", "about": "Ag in place of Ni, from the face inwards. That bears on whether it gathers at the face of a growing film of NiSi, or is buried in it. The face was cut from the crystal with a = 5.16, b = 3.36, c = 5.60 Å, with Ni and Si outermost.", "method": "Plane-wave PAW DFT in VASP 6.6.1, with its usual datasets at 450 eV. rev-vdW-DF2 made the structures, from the proposals of the learned potential PET-MAD. RPBE, BEEF-vdW and r²SCAN+rVV10 are single points on those, with all lengths scaled to each one's own lattice. The face is an ideal one, in a small cell with no other defect, and energies are electronic unless they say otherwise. The slab is Ni28Si28, 10.0 Å thick with its lowest 16 atoms held, in a cell of 0.58 nm² by 23.6 Å. Its k-mesh is 3×3 for structures and 5×5 for energies, which are extrapolated from a Gaussian smearing of 0.2 eV, and have a dipole correction. The slab's runs have no spin, and each state was tested for a magnet from one start in rev-vdW-DF2. Against rev-vdW-DF2's, lengths are +1.0% in RPBE, +0.5% in BEEF-vdW, -0.8% in r²SCAN+rVV10. The guest is counted from solid Ag, and the atom that it replaces from ferromagnetic solid Ni, which needn't be in equilibrium with this compound.", "search": "One Ni atom was replaced in each of 4 of its planes. At each site, PET-MAD relaxed 32 starts up to 1.5 Å off the site, and DFT the lowest one or two that stayed within 2.4 Å of it and left the other atoms on theirs. Any structure in which whole planes of the film had slid was set aside, even if lower, since these values are for the unfaulted film. The guest may be lower between the atoms, on top of the face, or where a neighbour has filled the site, none of which is sought here, and nor is any barrier.", "known_errors": ["Our check against measurements, mostly quoted ones, had only lone atoms in pure metals, with no halogen and only two on a lattice site. It added the interstitials' zero-point energies. For the deepest H's energy against the enthalpy of solution in the bulk, in 14 cases (H), rev-vdW-DF2 was off by a mean 0.11 eV (24% of their mean size), and by 21% in the changes between them, which met our mark. The first figure is 42% in RPBE, 52% in BEEF-vdW and 23% in r²SCAN+rVV10. For the face's state against the deepest, beside the enthalpy of segregation, in 15 cases (C, S, Si and H), rev-vdW-DF2 was off by a mean 0.29 eV (23% of their mean size), and by 56% in the changes between them, which missed our mark. The first figure is 25% in RPBE, 25% in BEEF-vdW and 30% in r²SCAN+rVV10. Those on a lattice site were off by 0.70 eV (50%) and 0.75 eV (79%), against measurements that we had marked beforehand as weak.", "In random samples, the differences between a case's states and tops moved by a mean 0.01 eV (1% of their mean size) and at most 0.10 eV, in 174 cases, with two more k-points each way in rev-vdW-DF2. Lone atoms' formation energies then moved by a mean 0.01 eV (1% of their mean size) and at most 0.14 eV, in 171 cases. The Bader charges' grid wasn't tested.", "Our DFT code, a second code with its own datasets, differed on the energies between states and tops by a mean 0.02 eV (1% of their mean size) and at most 0.14 eV, in 122 cases, and in r²SCAN+rVV10 by a mean 0.02 eV (1% of their mean size) and at most 0.15 eV, in 122 cases. It didn't repeat the formation energies.", "On lattice sites, a larger slab moved those differences in rev-vdW-DF2 by a mean 0.11 eV (13% of their mean size) and at most 0.53 eV, in 18 cases, and the formation energies by a mean 0.09 eV (5% of their mean size) and at most 0.59 eV, in 20 cases.", "Between the atoms, a larger slab moved those differences in rev-vdW-DF2 by a mean 0.08 eV (4% of their mean size) and at most 0.37 eV, in 9 cases, and the formation energies by a mean 0.05 eV (4% of their mean size) and at most 0.20 eV, in 9 cases.", "With three times the starts, on the same potential, 1 of 119 states and 1 of 15 tops were new or over 0.05 eV lower."], "sites": [{"site_under_the_outermost_atoms_Å": 0.1, "the_guest_lies": "in the site", "formation_energy_eV": {"rev-vdW-DF2": 0.72, "RPBE": 0.72, "BEEF-vdW": 0.78, "r²SCAN+rVV10": 0.76, "range": "0.06 eV, 8% of their mean size", "signs": "agree"}, "energy_over_that_at_5.0_Å_eV": {"rev-vdW-DF2": -1.59, "RPBE": -1.63, "BEEF-vdW": -1.72, "r²SCAN+rVV10": -1.75, "range": "0.16 eV, 10% of their mean size", "signs": "agree"}, "in_rev-vdW-DF2": {"move_off_the_site_Å": 0.5, "height_over_the_clean_face's_outermost_atoms_Å": 0.4, "nearest_neighbours_Å": {"Si": [2.57, 2.6, 2.64, 2.7], "Ni": [2.7, 2.73, 2.93]}, "bader_charge_e": -0.12, "largest_move_of_a_film_atom_Å": 0.47, "it_and_its_neighbours_Å": "Ag 0.00 0.00 0.40; Si 0.18 2.55 0.14; Si 1.63 -0.11 -1.61; Si -1.49 -0.75 -1.64; Ni -1.22 -2.36 -0.08; Si 1.09 -2.46 0.18; Ni 2.24 1.48 -0.11; Ni -1.50 1.56 -1.57"}}, {"site_under_the_outermost_atoms_Å": 1.6, "the_guest_lies": "in the site", "formation_energy_eV": {"rev-vdW-DF2": 2.2, "RPBE": 2.27, "BEEF-vdW": 2.39, "r²SCAN+rVV10": 2.41, "range": "0.21 eV, 9% of their mean size", "signs": "agree"}, "energy_over_that_at_5.0_Å_eV": {"rev-vdW-DF2": -0.11, "RPBE": -0.08, "BEEF-vdW": -0.11, "r²SCAN+rVV10": -0.09, "range": "0.03 eV, of values near zero", "signs": "agree"}, "in_rev-vdW-DF2": {"move_off_the_site_Å": 0.18, "height_over_the_clean_face's_outermost_atoms_Å": -1.47, "nearest_neighbours_Å": {"Si": [2.44, 2.5, 2.51, 2.56, 2.57, 2.6], "Ni": [2.65, 2.66, 2.68, 2.8]}, "bader_charge_e": -0.48, "largest_move_of_a_film_atom_Å": 0.35, "it_and_its_neighbours_Å": "Ag 0.00 0.00 -1.47; Si -2.44 -0.16 -1.54; Si 0.38 -1.73 0.30; Si 0.29 -1.67 -3.33; Si 2.39 -0.92 -1.57; Si 0.68 1.61 -3.35; Si 0.78 1.76 0.28; Ni -1.67 1.41 0.03; Ni 2.25 1.40 -1.62; Ni -1.27 -2.36 -1.58; Ni -1.63 1.35 -3.30"}}, {"site_under_the_outermost_atoms_Å": 3.3, "the_guest_lies": "in the site", "formation_energy_eV": {"rev-vdW-DF2": 2.27, "RPBE": 2.32, "BEEF-vdW": 2.47, "r²SCAN+rVV10": 2.45, "range": "0.20 eV, 8% of their mean size", "signs": "agree"}, "energy_over_that_at_5.0_Å_eV": {"rev-vdW-DF2": -0.04, "RPBE": -0.04, "BEEF-vdW": -0.04, "r²SCAN+rVV10": -0.05, "range": "0.01 eV, of values near zero", "signs": "agree"}, "in_rev-vdW-DF2": {"move_off_the_site_Å": 0.1, "height_over_the_clean_face's_outermost_atoms_Å": -3.24, "nearest_neighbours_Å": {"Si": [2.42, 2.48, 2.51, 2.53, 2.54, 2.58], "Ni": [2.68, 2.69, 2.73, 2.73]}, "bader_charge_e": -0.47, "largest_move_of_a_film_atom_Å": 0.24, "it_and_its_neighbours_Å": "Ag 0.00 0.00 -3.24; Si 2.41 0.23 -3.24; Si -0.33 1.68 -5.03; Si -0.31 1.72 -1.43; Si -0.70 -1.64 -5.03; Si -0.71 -1.64 -1.44; Si -2.42 0.89 -3.25; Ni -2.27 -1.42 -3.27; Ni 1.23 2.39 -3.27; Ni 1.63 -1.38 -1.53; Ni 1.62 -1.36 -4.96"}}, {"site_under_the_outermost_atoms_Å": 5.0, "the_guest_lies": "in the site", "formation_energy_eV": {"rev-vdW-DF2": 2.31, "RPBE": 2.35, "BEEF-vdW": 2.5, "r²SCAN+rVV10": 2.5, "range": "0.19 eV, 8% of their mean size", "signs": "agree"}, "in_rev-vdW-DF2": {"move_off_the_site_Å": 0.07, "height_over_the_clean_face's_outermost_atoms_Å": -4.92, "nearest_neighbours_Å": {"Si": [2.43, 2.49, 2.5, 2.52, 2.53, 2.57], "Ni": [2.68, 2.68, 2.71, 2.72]}, "bader_charge_e": -0.48, "largest_move_of_a_film_atom_Å": 0.22, "it_and_its_neighbours_Å": "Ag 0.00 0.00 -4.92; Si -2.42 -0.23 -4.92; Si 0.32 -1.69 -3.11; Si 0.33 -1.68 -6.74; Si 0.69 1.64 -6.71; Si 0.70 1.64 -3.12; Si 2.41 -0.89 -4.92; Ni -1.24 -2.38 -4.92; Ni 2.27 1.43 -4.92; Ni -1.62 1.37 -3.23; Ni -1.63 1.37 -6.62"}}], "doubts": ["Some of these results are doubtful; see the notes after them."], "notes_on_the_results": {"doubts": ["The state at 1.6 Å isn't the lowest that was found. A structure with the guest over 2.4 Å from the site lies 0.22 eV lower, in rev-vdW-DF2 on the structures' mesh, and such structures weren't sought for themselves."]}, "run_times": ["rev-vdW-DF2 single points on a crystal at several volumes in VASP, 3 runs (1 to 8 atoms): 347 to 1,259 s each on 16 vCPUs (AMD EPYC).", "RPBE single points on a crystal at several volumes in VASP, 3 runs (1 to 8 atoms): 27 to 200 s each on 16 vCPUs (AMD EPYC).", "BEEF-vdW single points on a crystal at several volumes in VASP, 3 runs (1 to 8 atoms): 380 to 592 s each on 16 vCPUs (AMD EPYC).", "r²SCAN+rVV10 single points on a crystal at several volumes in VASP, 3 runs (1 to 8 atoms): 106 to 719 s each on 16 vCPUs (AMD EPYC).", "a search with the learned potential PET-MAD, 5 runs (56 atoms): 31 to 74 s each on 16 vCPUs (AMD EPYC, Intel Xeon).", "rev-vdW-DF2 relaxation of a slab in VASP, with the learned potential PET-MAD choosing the steps, 10 runs (56 atoms): 355 to 713 s each on 16 vCPUs (AMD EPYC, Intel Xeon).", "rev-vdW-DF2 single point on a slab in VASP, with Bader's charges by critic2, 5 runs (56 atoms): 396 to 804 s each on 16 vCPUs (AMD EPYC).", "RPBE, BEEF-vdW and r²SCAN+rVV10 single points on a slab in VASP, 5 runs (56 atoms): 1,488 to 2,368 s each on 16 vCPUs (AMD EPYC).", "rev-vdW-DF2 test for spin in VASP, 5 runs (56 atoms): 1,037 to 7,242 s each on 16 vCPUs (AMD EPYC, Intel Xeon)."]}